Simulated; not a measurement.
{"film": "amorphous Ga–Zn oxide (Ga:Zn = 1:2)", "defect": "one added H", "method": "Plane-wave PAW DFT in VASP 6.6.1, with the potentials In_d, Ga_d_GW, Zn, O and H, at 450 eV, in a periodic amorphous cell of about 72 metal atoms, made self-consistent at the one k-point (¼, ¼, ¼). Each run begins with a rough one in PBEsol, which in a charged cell gives a BRMIX warning, as it starts from neutral atoms. Every run is a single point at a structure that r²SCAN relaxed in our DFT code, in a cell that a learned potential had quenched. A defect's structure is a minimum from a search about one site. It needn't be the lowest there, nor its charge the stable one. The cell has one defect for about 100 O, and a uniform background cancels any charge. Its O are matched to the perfect film's by the least movement, which also names any vacant site, and a distance from the defect is from the nearest of that site and its H. The O K edge is the absorption of X-rays by one O's 1s electron, in the dipole approximation, as the mean of three polarisations. The cell is made self-consistent, without spin, with a whole 1s electron or half of one taken from that O and from the cell, in the meta-GGA r²SCAN or LAK. With that density held, the empty levels are found at four special k-points. A line's energy is its level, plus the cost in total energy of the whole hole in the same functional, plus one constant for each method, which puts crystalline ZnO's highest peak at 537.6 eV, the median of seven published spectra, which span 1.1 eV. Lines are Gaussians, 1 eV wide at half height, and there are no vibrations or excitations of a second electron. Everything is for 528 to 548 eV. The edge is where the cross-section first reaches 0.25 Mb, the mean energy is weighted by it, and a peak is a maximum that stands out by 3% of the highest. An initial-state shift is the depth of r²SCAN's 1s level with no hole, less the mean in the perfect cell. For that, the levels of the half of the atoms that lie furthest from the defect are aligned with the perfect cell's. The O is the hydroxyl's, or at a vacancy the one within 4 Å whose level the vacancy changes most, up or down. It's compared with the O at the same site of the perfect film. A film's spectrum would be the mean over all its O. The initial-state shifts aren't corrected for the charged defect's periodic images or background. In, Ga and Zn count as bonded to O within 2.65, 2.35 and 2.5 Å, and to H within 2.45, 2.2 and 2.25, and H to O within 1.3.", "film's_making": "The film is modelled by 7 cubic, periodic and stoichiometric cells of 156 atoms, with no surface and no hydrogen of their own. A learned potential cooled each from a melt, at 30 K/ps from 1,900 to 700 K, at no pressure. Most compositions were cooled more slowly, but those like this one then tend to crystallise. 1 more of this film's cells was dropped for beginning to crystallise. r²SCAN relaxed the cells to zero pressure, though a cube keeps a shear stress of about 1 GPa, and aged them: it put a vacancy (neutral, and +2) or a proton at each O, or a hydride beside each metal atom, relaxed, undid that and relaxed again, and kept any form that was over 0.04 eV lower with no O–O or metal–metal bond. A wider search can still find lower ones. A sputtered or ALD film isn't made so, and its structure may differ.", "known_errors": "At three sites in r²SCAN with a whole hole, a 3×3×3 mesh in place of the four k-points changed the cross-section by 1% on average, and moved the edge and peaks by at most 0.1 eV, though a faint peak can come or go. No larger cell was tried, and no second code has repeated a spectrum.", "lab_check": "Six measured peaks of crystalline β-Ga₂O₃, In₂O₃ and Mg(OH)₂ were compared with our nearest ones. On the scale that we had fixed beforehand, from the highest peaks of ZnO and MgO, r²SCAN's with a whole hole were 1.0 eV off on average, or 30% of the peaks' spacing, which misses our bar of 15%. That matched different peaks of MgO, so after seeing the spectra we set the scale here on ZnO alone. On it the miss is 0.5 eV (15%) with a whole hole in either functional, which is no fresh test. Half a hole does as well on the oxides, but gives no separate first peak in the hydroxide. The heights weren't checked, and we found no measured spectrum of a film like these or of a defect.", "series": "O K edges: added H atoms in amorphous Ga–Zn oxide (Ga:Zn = 1:2)", "cell": {"name": "cell 3, site 96", "atoms_with_no_defect": "Ga24 Zn48 O84", "side_Å": 12.61, "film's_density_g/cm³": 5.14}, "charge": "+1", "hydrogen_is": "a hydroxyl", "atoms_within_4_Å_of_the_defect_or_described_below,_by_their_numbers_in_this_cell,_xyz_in_Å": "H 156: 0.00 0.00 0.00; O 89: 0.22 -0.97 -0.08; O 146: 0.63 1.47 0.01; Zn 64: 2.19 0.25 -0.17; Ga 8: -0.69 -2.10 1.07; Zn 25: 0.54 -1.50 -1.98; O 126: -2.26 0.90 -1.59; Zn 54: 0.35 2.46 -1.56; O 83: 2.13 -0.43 -2.07; Ga 5: 0.59 2.50 1.56; Zn 40: -2.65 -0.98 -1.07; O 78: -2.45 -1.90 0.61; O 96: -0.77 -1.39 2.78; O 133: 2.82 -0.82 1.39; O 140: -1.32 -1.45 -2.59; Zn 36: -1.21 0.55 -3.16; O 81: 0.93 1.38 3.02; Zn 56: -0.75 0.50 3.45; Zn 27: 2.20 -2.65 1.17; O 137: 0.48 -3.54 0.83; O 123: -2.50 0.85 2.70; O 88: 3.51 1.74 -0.41; O 113: 0.21 1.92 -3.44; Zn 35: -2.92 -1.18 2.39; O 80: -0.95 3.44 1.70; Zn 46: 2.54 0.24 3.03; Ga 22: -2.74 2.62 -1.23", "O": "atom 89", "is": "a hydroxyl's O", "neighbours_(and_how_many_O_each_metal_has)": "Ga at 1.85 Å (4 O), Zn at 2.00 Å (4 O), Zn at 2.32 Å (5 O); H at 1.002 Å", "from_the_defect_Å": 1.0, "in_the_perfect_film": "Ga at 1.81 Å (4 O), Zn at 1.93 Å (4 O), Zn at 2.02 Å (5 O), Zn at 2.10 Å (5 O)", "moved_from_there_Å": 0.62, "initial-state_shift_in_r²SCAN_eV": 0.56, "of_which_the_change_from_the_perfect_film_eV": 1.22, "absorption_in_the_perfect_film": {"cross-section_in_Mb_at_every_0.5_eV_from_528_eV": {"r²SCAN, whole hole": "0.00 0.00 0.00 0.00 0.00 0.01 0.03 0.10 0.22 0.35 0.46 0.52 0.67 0.87 0.93 0.88 0.83 0.84 0.90 0.89 0.77 0.65 0.59 0.56 0.60 0.68 0.67 0.66 0.72 0.74 0.63 0.49 0.40 0.36 0.32 0.33 0.33 0.33 0.32 0.29 0.28", "r²SCAN, half a hole": "0.00 0.00 0.00 0.00 0.01 0.03 0.07 0.14 0.23 0.31 0.36 0.45 0.63 0.80 0.86 0.84 0.83 0.93 1.05 1.04 0.93 0.82 0.71 0.68 0.75 0.79 0.75 0.78 0.91 0.97 0.83 0.66 0.55 0.46 0.42 0.41 0.40 0.40 0.37 0.33 0.34", "LAK, whole hole": "0.00 0.00 0.00 0.00 0.00 0.01 0.05 0.12 0.23 0.35 0.44 0.52 0.71 0.87 0.88 0.82 0.79 0.82 0.87 0.83 0.71 0.63 0.57 0.55 0.60 0.66 0.64 0.62 0.69 0.70 0.60 0.48 0.40 0.35 0.32 0.32 0.32 0.32 0.30 0.27 0.27"}, "peaks_in_eV_(and_Mb)": {"r²SCAN, whole hole": "534.9 (0.93), 537.2 (0.91), 540.7 (0.68), 542.3 (0.75)", "r²SCAN, half a hole": "535.0 (0.86), 537.2 (1.07), 540.4 (0.79), 542.4 (0.97)", "LAK, whole hole": "534.7 (0.89), 537.0 (0.87), 540.6 (0.66), 542.3 (0.71)"}, "edge_eV": {"r²SCAN, whole hole": 532.14, "r²SCAN, half a hole": 532.11, "LAK, whole hole": 532.08}, "mean_energy_eV": {"r²SCAN, whole hole": 539.02, "r²SCAN, half a hole": 539.4, "LAK, whole hole": 538.96}}, "absorption_with_the_defect": {"cross-section_in_Mb_at_every_0.5_eV_from_528_eV": {"r²SCAN, whole hole": "0.00 0.00 0.00 0.00 0.00 0.00 0.00 0.00 0.00 0.01 0.06 0.16 0.28 0.38 0.43 0.55 0.79 0.98 1.03 1.05 1.09 1.29 1.51 1.40 1.20 1.00 0.80 0.62 0.49 0.45 0.44 0.45 0.47 0.47 0.44 0.43 0.44 0.40 0.35 0.30 0.27", "r²SCAN, half a hole": "0.00 0.00 0.00 0.00 0.00 0.00 0.00 0.00 0.01 0.04 0.10 0.18 0.24 0.28 0.33 0.44 0.59 0.68 0.73 0.77 0.88 1.14 1.36 1.41 1.26 1.19 1.31 1.19 0.90 0.73 0.68 0.71 0.70 0.62 0.57 0.58 0.57 0.51 0.44 0.36 0.34", "LAK, whole hole": "0.00 0.00 0.00 0.00 0.00 0.00 0.00 0.00 0.00 0.01 0.06 0.15 0.27 0.37 0.44 0.58 0.82 0.98 1.00 1.00 1.04 1.23 1.45 1.37 1.17 0.97 0.78 0.60 0.49 0.43 0.42 0.44 0.46 0.47 0.45 0.44 0.44 0.40 0.35 0.30 0.26"}, "peaks_in_eV_(and_Mb)": {"r²SCAN, whole hole": "539.1 (1.52)", "r²SCAN, half a hole": "539.3 (1.41), 541.1 (1.32)", "LAK, whole hole": "539.1 (1.46), 544.4 (0.47)"}, "edge_eV": {"r²SCAN, whole hole": 533.87, "r²SCAN, half a hole": 534.05, "LAK, whole hole": 533.93}, "mean_energy_eV": {"r²SCAN, whole hole": 539.92, "r²SCAN, half a hole": 540.65, "LAK, whole hole": 539.92}}, "change_from_the_perfect_film_eV": {"edge": {"r²SCAN, whole hole": 1.74, "r²SCAN, half a hole": 1.94, "LAK, whole hole": 1.85}, "mean energy": {"r²SCAN, whole hole": 0.9, "r²SCAN, half a hole": 1.25, "LAK, whole hole": 0.96}}, "run_times": ["r²SCAN ground state, with core levels and field gradients, in VASP, 2 runs (156 to 157 atoms): 485 to 569 s each on 16 vCPUs (AMD EPYC).", "r²SCAN single point with a core hole, and its absorption at that density, in VASP, 2 runs (156 to 157 atoms): 1,645 to 3,584 s each on 16 vCPUs (AMD EPYC).", "r²SCAN single point with half a core hole, and its absorption at that density, in VASP, 2 runs (156 to 157 atoms): 1,202 to 1,871 s each on 16 vCPUs (AMD EPYC).", "LAK single point with a core hole, and its absorption at that density, in VASP, 2 runs (156 to 157 atoms): 1,713 to 1,884 s each on 16 vCPUs (AMD EPYC).", "LAK ground state, with core levels and field gradients, in VASP, 2 runs (156 to 157 atoms): 506 to 611 s each on 16 vCPUs (Intel Xeon)."]}